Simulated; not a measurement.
{"formula": "IO2F", "space_group": "P2_12_12_1", "property": "Seebeck coefficient against doping and temperature", "of": {"carriers": "electrons"}, "method": {"name": "Boltzmann equation at a constant relaxation time, on r²SCAN's bands with spin–orbit coupling and without rVV10", "program": "The DFT code and BoltzTraP2 26.3.1", "known_error": "In our only tests with gaps over 1 eV in r²SCAN, on three oxides and TiCoSb, whose gaps reach 2.2 eV, it fell short of all 14 measured coefficients, typically by a third."}, "notes": ["BoltzTraP2 interpolated the bands from 131 k-points that symmetry leaves distinct, and misses further points near the edges by about 2 meV.", "Each mass is that of one parabolic band with as many electrons and the same conductivity or Seebeck coefficient.", "The values without an axis are for grains of all orientations side by side.", "While one sign of carrier conducts, the coefficient depends on how the relaxation time changes with energy, and not on its length. The second set of values has scattering in proportion to the density of states, which in doped crystals missed measurements by more, nearly always falling short, and sometimes had the wrong sign.", "The highest power factor is sought among the dopings of 10¹⁷ to 10²¹ per cm³ that give the coefficient the carriers' own sign, and leave the Fermi level within 0.5 eV of the gap.", "Doping only moves the Fermi level in the static crystal's bands, which is crude at 10²¹ per cm³. Phonon drag and polarons are left out, and whether the crystal can be so doped or so heated isn't calculated.", "The remaining notes are on the crystal's structure and ground state.", "The gap of a halide in r²SCAN+rVV10 is typically 25 to 35% too narrow, by our tests.", "With spin–orbit coupling a gap in r²SCAN+rVV10 is usually too narrow, so it needn't be nearer the real one than the gap without."], "structure": {"cell": {"a": 5.341, "b": 5.613, "c": 7.572}, "sites": [["I", "4a", 0.2092, 0.1071, 0.1677], ["O", "4a", 0.0696, 0.4479, 0.2567], ["O", "4a", 0.1031, 0.1682, 0.9488], ["F", "4a", 0.1313, 0.1793, 0.5808]], "relaxed_in": "r²SCAN+rVV10", "starting_structure": "a measured one from the Crystallography Open Database"}, "values": {"net_doping_per_cm3": [1e+18, 1e+19, 1e+20, 1e+21], "seebeck_coefficient_microvolt_per_K": {"300 K": [-540, -342, -148, -35], "600 K": [-613, -415, -220, -71], "900 K": [-662, -464, -268, -105]}, "seebeck_coefficient_with_scattering_by_density_of_states_microvolt_per_K": {"300 K": [-522, -323, -125, -14], "600 K": [-578, -380, -182, -25], "900 K": [-614, -416, -218, -43]}, "seebeck_coefficient_by_axis_microvolt_per_K": {"a": {"300 K": [-541, -343, -150, -28], "600 K": [-614, -415, -220, -54], "900 K": [-654, -456, -259, -76]}, "b": {"300 K": [-540, -342, -148, -37], "600 K": [-614, -416, -221, -78], "900 K": [-667, -469, -274, -120]}, "c": {"300 K": [-541, -343, -148, -36], "600 K": [-612, -414, -218, -66], "900 K": [-657, -459, -262, -90]}}, "conductivity_over_relaxation_time_1e18_per_ohm_m_s": {"300 K": [0.02, 0.2, 2.2, 23], "600 K": [0.022, 0.22, 2.3, 22], "900 K": [0.022, 0.22, 2.2, 21]}, "conductivity_over_relaxation_time_by_axis_1e18_per_ohm_m_s": {"a": {"300 K": [0.0079, 0.08, 0.88, 9.3], "600 K": [0.0089, 0.089, 0.92, 8.5], "900 K": [0.0089, 0.089, 0.89, 7.5]}, "b": {"300 K": [0.031, 0.31, 3.4, 36], "600 K": [0.034, 0.34, 3.5, 35], "900 K": [0.035, 0.35, 3.5, 35]}, "c": {"300 K": [0.02, 0.2, 2.2, 23], "600 K": [0.023, 0.23, 2.3, 22], "900 K": [0.023, 0.23, 2.3, 20]}}, "fermi_level_above_the_conduction_band_bottom_eV": {"300 K": [-0.11, -0.04, 0.04, 0.29], "600 K": [-0.25, -0.13, 0.01, 0.27], "900 K": [-0.42, -0.23, -0.04, 0.25]}, "conductivity_mass_in_electron_masses": {"300 K": [1.4, 1.4, 1.3, 1.2], "600 K": [1.3, 1.3, 1.2, 1.3], "900 K": [1.3, 1.3, 1.3, 1.4]}, "seebeck_mass_in_electron_masses": {"300 K": [1.4, 1.4, 1.3, 1.2], "600 K": [1.3, 1.3, 1.2, 1.2], "900 K": [1.2, 1.2, 1.2, 1.3]}, "highest_power_factor_over_relaxation_time_1e10_W_per_m_K2_s": {"300 K": 4.8, "600 K": 13, "900 K": 23}, "doping_at_that_power_factor_per_cm3": {"300 K": 1e+20, "600 K": 3e+20, "900 K": 6e+20}, "seebeck_coefficient_at_that_power_factor_microvolt_per_K": {"300 K": -139, "600 K": -134, "900 K": -130}, "gap_of_these_bands_eV": 3.11}, "ground_state": {"method": "r²SCAN+rVV10", "program": "dft", "energy_above_hull_meV_per_atom": 0, "magnetic_order": "none"}, "notes_on_the_results": {"notes": ["The bands have a gap of 3.11 eV, against a gap of 3.41 eV without spin–orbit coupling.", "Within 0.3 eV of their bottom, the conduction bands have minima at a point near k = (0.01, 0.03, 0.06) (one valley, in one spin–orbit branch). Here k is in the reciprocal axes of the conventional cell. Valleys with a barrier of under 15 meV between them count as one. Where the coupling parts the spins, a valley that is named for a point may lie beside it.", "The remaining notes are on the crystal's structure and ground state.", "An estimate puts this formula's other structure higher. It rests on a stored DFT result in the DFT code's r²SCAN, shifted by a fit to the scale of the DFT code's r²SCAN+rVV10. Only the shift depends on a structure that a learned potential relaxed."]}, "run_times": {"this_property": ["r²SCAN single point, 2 runs (16 atoms): 10 s (36 k-points) and 49 s (180 k-points) on 4 vCPUs (AMD EPYC).", "r²SCAN single point with band energies (16 atoms, 36 k-points, bands at 73 k-points): 13 s on 16 vCPUs (AMD EPYC).", "r²SCAN single point with band energies, 2 runs (16 atoms, 36 k-points): 15 s (bands at 7 k-points) and 21 s (bands at 8 k-points) on 4 vCPUs (AMD EPYC).", "r²SCAN+SOC single point with band energies, 3 runs (16 atoms, 36 k-points): from 16 s (bands at 25 k-points) to 35 s (bands at 96 k-points) on 16 vCPUs (AMD EPYC), summing to 71 s.", "BoltzTraP2, band interpolation and Boltzmann transport (16 atoms, 26 bands, 131 irreducible k-points): 7 s on 4 vCPUs (AMD EPYC).", "BoltzTraP2, band interpolation and search for valleys (16 atoms, 26 bands, 131 irreducible k-points): 2 s on 4 vCPUs (AMD EPYC).", "Together these used 29 vCPU-minutes."]}}